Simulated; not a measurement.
{"material": "bilayer IrBr₃", "family": "bilayers of layered halides, oxides and other crystals", "design": {"layer": "IrBr3"}, "joint": "bilayer IrBr₃", "method": "Two layers in vacuum, at 0 K, with their atoms and lattice relaxed in r²SCAN+rVV10 (PAW, 500 eV, and 700 eV for the lattice). They are also pressed up to 1.2 Å closer and relaxed again, and the lower minimum is kept. Stiffnesses are those between the layers' centres of mass, with each plane of atoms free to move as a whole, and that for shear is the mean of two directions. The parted layers keep the joint's lattice. Where a crystal has two unlike gaps that alternate, only one is calculated. Band gaps are found on a k-mesh, where any spin–orbit shift is r²SCAN's, and any shift to HSE06 is interpolated from a mesh that may be coarser. Energies and forces have no spin–orbit coupling or dipole correction. No other stacking, magnetic order or charge-density wave is sought.", "check_against_measurements": {"summary": "The gap was compared with those of 43 bulk crystals (Crystallography Open Database), 36 of them with halogens outermost. On the 40 that gave a value it was 0.02 Å too wide on average, and 0.11 Å off in a change between two of them, against 1.0 Å for predicting none. Only three had gaps under 2 Å, which came out about 0.16 Å too narrow, and without them the error is 0.09 Å against 0.46. All but one had at most 8 atoms in a layer's cell, as only half of the list does. The comparison leaves out hydroxides, which are unchecked, and five layers with pnictogens outermost that had been compared earlier, one of which was 1.1 Å wider than its bulk crystal. The stiffnesses were compared with 13 crystals' each, nearly all from a bulk crystal's elastic constants or vibrations, which needn't be a bilayer's. A change in the shear stiffness was off by a factor of 2.3, against 2.7 for predicting none, and one in the normal stiffness by a factor of 2.6, which is no better than predicting none. Without that same pnictogen the factors are 1.5 and 1.9. The work of separation is unchecked.", "properties": {"gap between the layers": {"bar": "met", "least_change_taken_as_resolved": "0.35 Å"}}, "failed": {"normal stiffness": "an error in a change of 0.96 in the logarithm, against a bar of 0.25 and 0.88 for predicting no change"}}, "start": "The layers began as they lie in a library's structure of the crystal, in space group 12, which a learned potential had relaxed. Their gap began at 3.51 Å. Once relaxed, they were pressed 1.2 Å closer and relaxed again, which led to the same energy, within 0.002 J/m².", "spins": "The calculation has no spin polarisation, since parallel spins didn't lower the energy of one layer, as it began, by over 5 meV a cell.", "k_mesh": [10, 10], "values": {"normal_stiffness_GPa_per_nm": 48.0, "breathing_mode_per_cm": 25.7, "breathing_mode_share_of_rigid_motion": 1.0, "shear_stiffness_GPa_per_nm": 11.8, "shear_modes_per_cm": [12.5, 12.9], "gap_between_outermost_nuclei_angstrom": 3.219, "nearest_atoms": "Br–Br", "nearest_distance_angstrom": 3.78, "work_of_separation_J_per_m2": 0.228, "rigid_pull_angstrom_and_J_per_m2": [[-0.3585, 0.0478], [-0.1785, 0.0097], [0.0015, 0.0], [0.1815, 0.0068], [0.3615, 0.0223], [0.5415, 0.0416], [0.7215, 0.0618], [0.9015, 0.0813], [1.0815, 0.0992]], "one_layer_as_it_lies_in_the_joint": {"method": "HSE06 plus r²SCAN's spin–orbit shift", "band_gap_eV": 3.06}, "bilayer": {"method": "HSE06 plus r²SCAN's spin–orbit shift", "band_gap_eV": 2.94}}, "structure_before_relaxing": {"lattice_angstrom": [[6.5093, 0.0, 0.0], [-3.2526, 5.6384, 0.0], [0.0, 0.0, 25.92]], "symbols": ["Ir", "Br", "Br", "Br", "Br", "Br", "Br", "Ir", "Ir", "Br", "Br", "Br", "Br", "Br", "Br", "Ir"], "positions_angstrom": [[4.882, 0.94, 9.822], [-0.682, 2.82, 11.201], [2.784, 4.82, 11.205], [0.473, 0.819, 8.44], [3.938, 2.818, 8.444], [0.473, 4.82, 8.444], [2.783, 0.819, 11.201], [-1.626, 4.699, 9.822], [-0.594, 2.729, 16.098], [0.352, 4.609, 17.476], [0.56, 0.97, 17.48], [1.506, 2.608, 14.715], [-1.538, 4.608, 14.719], [4.759, 0.97, 14.719], [3.817, 2.608, 17.476], [2.66, 0.849, 16.098]], "layer": [0, 0, 0, 0, 0, 0, 0, 0, 1, 1, 1, 1, 1, 1, 1, 1]}, "structure": {"lattice_angstrom": [[6.3491, -0.0016, 0.0], [-3.174, 5.4988, 0.0], [0.0, 0.0, 25.92]], "symbols": ["Ir", "Br", "Br", "Br", "Br", "Br", "Br", "Ir", "Ir", "Br", "Br", "Br", "Br", "Br", "Br", "Ir"], "positions_angstrom": [[4.768, 0.924, 9.951], [-0.627, 2.759, 11.34], [2.706, 4.684, 11.35], [0.48, 0.831, 8.555], [3.817, 2.756, 8.557], [0.48, 4.683, 8.557], [2.703, 0.835, 11.34], [-1.582, 4.592, 9.951], [-0.585, 2.651, 15.967], [0.366, 4.486, 17.362], [0.528, 0.913, 17.363], [1.477, 2.557, 14.569], [-1.539, 4.484, 14.578], [4.654, 0.907, 14.578], [3.703, 2.558, 17.362], [2.589, 0.818, 15.967]], "layer": [0, 0, 0, 0, 0, 0, 0, 0, 1, 1, 1, 1, 1, 1, 1, 1]}, "run_times": ["r²SCAN+rVV10 single points, 2 runs (8 atoms): 6 to 16 s each on 16 vCPUs (AMD EPYC).", "r²SCAN+rVV10 relaxation of the lattice in the DFT code, 2 runs (16 atoms): 204 to 342 s each on 16 vCPUs (AMD EPYC).", "r²SCAN+rVV10 relaxation, 3 runs (8 to 16 atoms): 21 to 56 s each on 16 vCPUs (AMD EPYC, Intel Xeon).", "r²SCAN+rVV10 single points, 7 runs (16 atoms): 23 to 1,053 s each on 16 vCPUs (AMD EPYC, Intel Xeon).", "r²SCAN+rVV10 band edges, 4 runs (8 to 16 atoms): 7 to 87 s each on 16 vCPUs (AMD EPYC, Intel Xeon).", "r²SCAN spin–orbit band edges (8 atoms): 36 s on 16 vCPUs (AMD EPYC).", "HSE06 band edges, 2 runs (8 to 16 atoms): 26 to 119 s each on 16 vCPUs (AMD EPYC).", "r²SCAN spin–orbit band edges (16 atoms): 49 s on 60 vCPUs (AMD EPYC)."]}